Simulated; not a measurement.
{"formula": "CsSr(N3)3", "space_group": "C2/c", "property": "electronic permittivity and Born charges", "method": {"name": "HSE06 perturbation theory, with the ions held, on the structure from r²SCAN", "program": "dft", "known_error": "In our tests of HSE06 on 19 crystals without moments, the electronic permittivity was typically 2% from the measured one, and at worst 35% too low."}, "notes": ["The indices and the reflectance, at normal incidence, hold well below the gap and above the vibrations, and the polarisability is by Clausius and Mossotti's relation. A single permittivity is a mean over directions, and the single index and the reflectance follow from the mean electronic permittivity. The principal indices are listed lowest first, and the birefringence is their spread.", "Tensors have x along a and y in the plane of a and b, and a Born tensor is that of the atom at its site's listed position, with a row for each direction of the field. An element's sites are numbered in the structure's order.", "The structure's stability wasn't tested in HSE06.", "The remaining notes are on the crystal's structure and ground state.", "r²SCAN makes azides too stable beside N₂. So an azide can seem stable though the real one would release energy by giving off N₂.", "The gap in r²SCAN is typically 20 to 30% too narrow, by our tests."], "structure": {"cell": {"a": 9.162, "b": 10.19, "c": 9.04, "beta": 120.03}, "sites": [["Cs", "4e", 0, 0.2971, 0.25], ["Sr", "4e", 0, 0.7393, 0.25], ["N", "4a", 0, 0, 0], ["N", "8f", 0.0603, 0.1039, 0.5486], ["N", "8f", 0.1742, 0.4149, 0.6516], ["N", "8f", 0.1964, 0.4854, 0.102], ["N", "8f", 0.2181, 0.3842, 0.053]], "relaxed_in": "r²SCAN", "starting_structure": "a measured one from the Crystallography Open Database"}, "values": {"electronic_permittivity": 2.76, "refractive_index": 1.66, "principal_refractive_indices": [1.527, 1.582, 1.855], "birefringence": 0.327, "reflectance_below_the_gap": 0.062, "electronic_polarisability_Å3_per_formula_unit": 16.1, "electronic_permittivity_tensor": [[2.42, 0, -0.08], [0, 3.44, 0], [-0.08, 0, 2.42]], "born_charges_e": [{"site": "Cs", "mean": 1.35, "tensor": [[1.31, 0, -0.08], [0, 1.41, 0], [0.02, 0, 1.32]]}, {"site": "Sr", "mean": 2.9, "tensor": [[2.53, 0, -0.07], [0, 3.49, 0], [-0.38, 0, 2.68]]}, {"site": "N1", "mean": 1.36, "tensor": [[0.29, -0.93, 0.39], [-1.12, 3.35, -1.29], [0.47, -1.25, 0.43]]}, {"site": "N2", "mean": -1.38, "tensor": [[-0.73, -0.5, -0.11], [-0.52, -2.51, -0.73], [-0.09, -0.69, -0.88]]}, {"site": "N3", "mean": -1.29, "tensor": [[-0.94, -0.75, 0.33], [-0.75, -2.19, 0.58], [0.29, 0.57, -0.73]]}, {"site": "N4", "mean": 1.23, "tensor": [[0.55, -1.28, -0.45], [-1.22, 2.79, 1.07], [-0.38, 1.0, 0.35]]}, {"site": "N5", "mean": -1.37, "tensor": [[-0.94, 0.76, 0.12], [0.66, -2.22, -0.58], [0.13, -0.54, -0.95]]}]}, "ground_state": {"method": "r²SCAN", "program": "dft", "energy_above_hull_meV_per_atom": 36, "magnetic_order": "none"}, "run_times": {"this_property": ["HSE06 single point (22 atoms, 9 k-points): 14 s on 16 vCPUs (Intel Xeon).", "HSE06 DFPT permittivity and Born charges with their ground state (22 atoms, 9 k-points, further k-points of its own for the field's response): 87 s on 16 vCPUs (Intel Xeon).", "Together these used 27 vCPU-minutes."]}}